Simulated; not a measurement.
{"material": "amorphous Si₆₆Ca₂₂Y₁₂ oxide", "family": "silicate glasses and oxynitrides", "design": {"base": "Si", "second": "Ca", "second_percent": 22, "third": "Y", "third_percent": 12, "fourth": null, "fourth_percent": 0, "nitrogen": 0}, "nominal_atomic_percent": {"Ca": 8.09, "O": 63.24, "Si": 24.26, "Y": 4.41}, "method": "One cell of this glass, which learned potentials quenched from the melt and DFT then relaxed. One cell's values scatter about the glass's. Springs kept the hot anions from pairing. So fast a quench leaves more disorder than a real glass has, and the composition may really crystallise or unmix. VASP then calculated the cells in r²SCAN+rVV10 at one k-point, without spin. A cell counts as relaxed if no force is over 0.15 eV/Å. A learned potential proposes how the ions follow a strain or a field, and directions in which it slides are pinned. That can leave one cell's modulus a fifth too high. The moduli are Voigt's averages, an upper bound. Neighbours are counted within 1.32 times the cation's usual distance to its three nearest anions, and their means are over the cations. The mean bond length averages each kind of bond's median. The formation energy is from the elements' crystals and molecules, whose runs had their own cutoff and k-meshes, with no correction. The electrons' responses are plain r²SCAN's. The spectrum is of independent electrons on a finer mesh, with the empty bands raised by HSE06's shift. Tauc's line is fitted where α is 30,000 to 200,000 per cm, and no gap is given where it ends well below the cells' lowest transitions. The index is at 633 nm, from ε∞ in a finite field, with that spectrum's dispersion.", "check_against_measurements": {"summary": "Against measurements on dense films and bulk glasses of oxides and oxynitrides, this method's mean error, and its root-mean-square error in a change, were: density 1% low and 5% (45 cases); Young's modulus 18% low and 21% (29 cases); index 1% high and 3% (34 cases); dielectric constant κ 3% low and 37% (76 cases); Tauc gap 13% low and 23% (31 cases, and 1 with no value). Over amorphous materials of all sorts, they were 1% high and 2% for 50 bond lengths, and 1% high and 13% for 53 coordination numbers. No formation energy or thermal conductivity was compared.", "properties": {"density": {"bar": "met", "least_change_taken_as_resolved": "12%"}, "Young's modulus": {"bar": "missed, with an error in a change of 21% (23% among films), against a bar of 11% and 64% for predicting no change", "least_change_taken_as_resolved": "26%"}, "refractive index": {"bar": "missed, with an error in a change of 4.1% among films, against a bar of 3.5% and 19% for predicting no change", "least_change_taken_as_resolved": "7%"}, "dielectric constant κ": {"bar": "missed, with an error in a change of 37% (45% among films), against a bar of 15% and 90% for predicting no change", "least_change_taken_as_resolved": "57%"}, "Tauc gap": {"bar": "missed, with an error in a change of 23%, against a bar of 9% and 39% for predicting no change", "least_change_taken_as_resolved": "26%"}, "mean bond length": {"bar": "missed, with an error in a change of 2.7% among films, against a bar of 2% and 22% for predicting no change", "least_change_taken_as_resolved": "4%"}, "mean coordination number": {"bar": "missed, with an error in a change of 13% (15% among films), against a bar of 10% and 69% for predicting no change", "least_change_taken_as_resolved": "17%"}}}, "atoms_in_the_cell": {"Ca": 8, "O": 62, "Si": 24, "Y": 4}, "density_g_per_cm3": 2.907, "youngs_modulus_gpa": 67.745, "mean_coordination": 4.806, "mean_bond_length_angstrom": 1.974, "formation_energy_ev_per_atom": -3.171, "bulk_modulus_gpa": 42.857, "shear_modulus_gpa": 27.393, "failures": [], "structure_from_the_learned_potential": {"cubic_cell_side_angstrom": 11.081, "positions_angstrom": {"Ca": [[8.103, 0.418, 10.788], [0.138, 7.284, 7.83], [4.169, 0.023, 5.807], [6.103, 7.941, 4.532], [7.119, 4.996, 1.583], [9.73, 7.361, 2.666], [1.656, 4.313, 1.755], [9.88, 1.831, 3.091]], "O": [[0.474, 0.392, 8.173], [8.778, 3.872, 2.779], [10.018, 5.297, 6.904], [2.763, 6.475, 1.088], [10.182, 3.59, 4.971], [3.712, 4.912, 2.919], [3.932, 5.29, 5.531], [5.717, 9.047, 9.589], [9.15, 10.73, 5.739], [8.136, 3.245, 10.828], [6.224, 1.348, 5.9], [7.875, 9.017, 0.014], [7.447, 6.233, 6.616], [7.593, 4.866, 8.766], [6.705, 2.358, 8.824], [10.984, 6.484, 10.045], [4.117, 7.503, 3.207], [4.024, 2.339, 9.025], [7.637, 3.506, 5.159], [2.486, 6.723, 7.301], [6.081, 8.847, 6.668], [5.483, 8.852, 1.061], [3.232, 1.807, 0.405], [0.534, 9.64, 6.455], [5.819, 4.203, 10.599], [5.36, 0.215, 8.004], [0.218, 6.14, 1.492], [3.709, 10.349, 0.037], [3.731, 8.728, 5.402], [7.999, 10.208, 8.858], [1.338, 4.702, 5.984], [9.621, 7.791, 6.303], [6.046, 5.626, 3.82], [10.638, 4.057, 0.116], [1.017, 0.185, 2.504], [5.124, 3.197, 4.39], [0.231, 0.746, 4.826], [1.02, 2.629, 3.116], [1.448, 2.301, 9.565], [9.948, 2.05, 9.479], [0.942, 8.987, 9.053], [2.099, 9.034, 3.206], [7.283, 10.62, 1.833], [8.844, 6.087, 0.694], [5.616, 0.927, 10.614], [3.563, 7.956, 10.176], [10.685, 9.465, 3.937], [4.934, 0.623, 2.07], [0.078, 2.892, 7.348], [0.12, 8.958, 1.444], [2.87, 0.991, 4.415], [5.278, 6.209, 1.108], [1.984, 6.847, 4.68], [2.852, 10.159, 7.642], [7.016, 1.589, 3.414], [7.569, 8.057, 2.594], [8.943, 5.864, 4.545], [5.941, 10.28, 4.141], [2.787, 4.199, 10.631], [9.682, 1.571, 0.901], [5.384, 6.383, 8.412], [7.762, 7.469, 8.928]], "Si": [[6.97, 6.25, 8.175], [9.701, 2.77, 10.939], [10.326, 5.71, 0.252], [4.601, 9.03, 10.789], [0.709, 9.708, 2.729], [7.064, 9.009, 1.445], [8.993, 6.382, 6.123], [6.248, 0.205, 2.96], [8.808, 4.234, 4.31], [2.889, 2.686, 10.141], [0.236, 1.898, 8.603], [6.493, 2.413, 4.775], [10.966, 4.085, 6.304], [1.273, 10.081, 7.887], [7.027, 3.691, 9.706], [5.374, 1.414, 9.006], [4.359, 0.669, 0.584], [4.019, 6.328, 2.085], [4.771, 4.762, 4.22], [1.476, 1.225, 3.761], [2.462, 5.877, 5.93], [7.37, 8.903, 9.524], [10.644, 10.393, 5.351], [2.929, 8.089, 4.193]], "Y": [[1.307, 7.84, 11.069], [7.239, 10.635, 6.755], [4.281, 5.717, 10.294], [4.212, 8.351, 7.622]]}}, "structure_relaxed_by_dft": {"cubic_cell_side_angstrom": 11.019, "positions_angstrom": {"Ca": [[8.06, 0.402, 10.705], [0.114, 7.274, 7.774], [4.126, 0.07, 5.784], [6.089, 7.874, 4.534], [7.072, 4.939, 1.558], [9.7, 7.346, 2.667], [1.626, 4.308, 1.725], [9.785, 1.755, 3.103]], "O": [[0.374, 0.389, 8.065], [8.738, 3.816, 2.751], [9.979, 5.305, 6.852], [2.744, 6.443, 1.068], [10.136, 3.558, 4.961], [3.7, 4.88, 2.886], [3.94, 5.307, 5.497], [5.71, 8.967, 9.566], [9.1, 10.725, 5.652], [8.049, 3.231, 10.795], [6.189, 1.362, 5.932], [7.86, 8.949, 0.029], [7.395, 6.178, 6.541], [7.521, 4.786, 8.674], [6.672, 2.267, 8.778], [10.908, 6.454, 9.954], [4.114, 7.465, 3.185], [3.975, 2.246, 8.975], [7.603, 3.518, 5.157], [2.481, 6.715, 7.283], [6.095, 8.733, 6.664], [5.462, 8.808, 1.091], [3.236, 1.817, 0.452], [0.529, 9.558, 6.393], [5.713, 4.126, 10.496], [5.311, 0.11, 7.973], [0.196, 6.129, 1.468], [3.669, 10.281, 0.082], [3.723, 8.714, 5.376], [7.984, 10.121, 8.793], [1.366, 4.676, 5.951], [9.527, 7.795, 6.248], [6.042, 5.581, 3.767], [10.563, 4.043, 0.108], [1.021, 0.238, 2.463], [5.093, 3.175, 4.389], [0.28, 0.753, 4.811], [0.979, 2.67, 3.104], [1.406, 2.167, 9.587], [9.838, 2.033, 9.44], [0.916, 8.961, 8.998], [2.112, 9.021, 3.155], [7.279, 10.558, 1.85], [8.757, 6.065, 0.669], [5.589, 0.871, 10.576], [3.533, 7.925, 10.101], [10.636, 9.435, 3.884], [4.931, 0.619, 2.108], [0.103, 2.924, 7.365], [0.121, 8.942, 1.404], [2.897, 1.048, 4.348], [5.26, 6.178, 1.056], [1.967, 6.843, 4.654], [2.812, 10.167, 7.595], [7.012, 1.584, 3.445], [7.547, 8.004, 2.619], [8.929, 5.84, 4.489], [5.958, 10.219, 4.181], [2.723, 4.167, 10.51], [9.608, 1.548, 0.921], [5.337, 6.344, 8.343], [7.742, 7.377, 8.883]], "Si": [[6.919, 6.191, 8.101], [9.617, 2.756, 10.907], [10.242, 5.694, 0.227], [4.579, 8.971, 10.755], [0.721, 9.697, 2.68], [7.048, 8.947, 1.46], [8.938, 6.368, 6.06], [6.251, 0.199, 2.985], [8.776, 4.209, 4.277], [2.851, 2.631, 10.097], [0.195, 1.877, 8.58], [6.467, 2.414, 4.795], [10.927, 4.076, 6.279], [1.236, 10.047, 7.825], [6.952, 3.63, 9.638], [5.332, 1.328, 8.959], [4.338, 0.655, 0.629], [4.012, 6.297, 2.05], [4.755, 4.737, 4.185], [1.484, 1.273, 3.723], [2.464, 5.877, 5.905], [7.359, 8.818, 9.473], [10.597, 10.347, 5.301], [2.928, 8.077, 4.157]], "Y": [[1.295, 7.819, 10.979], [7.215, 10.543, 6.691], [4.222, 5.678, 10.189], [4.199, 8.358, 7.606]]}}, "run_times": ["melt and quench on the learned potential PET-MAD-S 1.6 (with VASP's single points, to correct its pressure), 6 runs (98 to 103 atoms): 5,369 to 6,405 s each on 4 vCPUs (AMD EPYC).", "r²SCAN+rVV10 relaxation in VASP, 6 runs (98 to 103 atoms): 459 to 944 s each on 16 vCPUs (AMD EPYC, Intel Xeon).", "r²SCAN response to a field in VASP, 4 runs (98 to 103 atoms): 1,515 to 1,819 s each on 16 vCPUs (AMD EPYC, Intel Xeon).", "r²SCAN+rVV10 force constants in VASP, 4 runs (98 to 103 atoms): 532 to 667 s each on 16 vCPUs (AMD EPYC, Intel Xeon).", "r²SCAN+rVV10 elastic constants in VASP, 6 runs (98 to 103 atoms): 644 to 1,297 s each on 16 vCPUs (AMD EPYC, Intel Xeon).", "HSE06 levels in VASP, 4 runs (98 to 103 atoms): 202 to 389 s each on 16 vCPUs (AMD EPYC, Intel Xeon).", "r²SCAN optical spectrum in VASP, 4 runs (98 to 103 atoms): 505 to 735 s each on 16 vCPUs (AMD EPYC).", "r²SCAN response to a field in VASP (again, by damped steps, as the Born charges had missed their sum rule) (103 atoms): 2,616 s on 16 vCPUs (AMD EPYC)."]}